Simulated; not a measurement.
{"film": "amorphous In–Ga–Zn oxide (In:Ga:Zn = 3:1:1)", "defect": "one added H", "method": "Plane-wave PAW DFT in VASP 6.6.1, with the potentials In_d, Ga_d_GW, Zn, O and H, at 450 eV, in a periodic amorphous cell of about 72 metal atoms, made self-consistent at the one k-point (¼, ¼, ¼). Each run begins with a rough one in PBEsol, which in a charged cell gives a BRMIX warning, as it starts from neutral atoms. Every run is a single point at a structure that r²SCAN relaxed in our DFT code, in a cell that a learned potential had quenched. A defect's structure is a minimum from a search about one site. It needn't be the lowest there, nor its charge the stable one. The cell has one defect for about 100 O, and a uniform background cancels any charge. Its O are matched to the perfect film's by the least movement, which also names any vacant site, and a distance from the defect is from the nearest of that site and its H. r²SCAN and LAK are meta-GGAs, and HSE06 is a screened hybrid. A shift is a core electron's binding energy, as XPS sees it, less its element's mean in the perfect cell. An initial-state shift has no hole, and is that of the depth of r²SCAN's 1s level, for the metals too. A shift with the hole comes from the cost in total energy of taking an electron from one atom's O 1s, In 3d, Ga 2p or Zn 2p shell and out of the cell, while the valence electrons relax, without spin, and the atoms and the other core electrons are held. That cost less the 1s level's depth is set against its mean over eight O, or two atoms of that metal, drawn at random from the perfect cell, and the difference is added to the initial-state shift. A defect's cell is aligned with the perfect one on the levels of the half of the atoms that lie furthest from the defect. The atoms described are any hydroxyl's O, the nearest metal to any H on metal and, where electrons are trapped, the nearby metal or pair of metals whose spheres gain most s electrons in r²SCAN. Beside an H, those must also match the metals that hold the electrons in our DFT code. If that leaves no O or no metal, the most changed one is added, which is that within 4 Å whose 1s level the defect moves most, up or down. In, Ga and Zn count as bonded to O within 2.65, 2.35 and 2.5 Å, and to H within 2.45, 2.2 and 2.25, and H to O within 1.3.", "film's_making": "The film is modelled by 8 cubic, periodic and stoichiometric cells of 168 atoms, with no surface and no hydrogen of their own. A learned potential cooled each from a melt, at 10 K/ps from 1,900 to 700 K, at no pressure. r²SCAN relaxed the cells to zero pressure, though a cube keeps a shear stress of about 1 GPa, and aged them: it put a vacancy (neutral, and +2) or a proton at each O, or a hydride beside each metal atom, relaxed, undid that and relaxed again, and kept any form that was over 0.04 eV lower with no O–O or metal–metal bond. A wider search can still find lower ones. A sputtered or ALD film isn't made so, and its structure may differ.", "known_errors": "An initial-state shift can have the wrong sign beside a defect: in our first 450 or so defects, r²SCAN's hole added 0.4 to 1.0 eV at a hydroxyl, and took 0.3 to 1.0 eV from a metal with trapped electrons, 0.2 ± 0.1 from a hydride's metal and 0.1 ± 0.2 from an O beside a vacancy. Beside a charged defect that was alone, with no free carriers, the shifts would be roughly 0.2 eV higher for each positive charge and lower for each negative one, which can be 100% of them, and that isn't added. The few drawn atoms leave the zero of the shifts with a hole unsure by about 0.04 eV, or 8% of a shift of 0.5 eV. In five defects' cells, a cutoff of 600 eV or four k-points moved r²SCAN's shifts by at most 0.01 eV, or 2% of their mean size. Between gases, such shifts were within about 5% of those of PySCF with all electrons, though each metal had only two or three gases. No larger cell was tried, and no second code has repeated a film.", "lab_check": "Against hydroxyls' measured O 1s shifts in eight crystalline hydroxides and oxyhydroxides, r²SCAN's were 14% (0.16 eV) off on average, mostly too small, which passes our bar of 25%. LAK's and HSE06's were 12% off. In amorphous InGaZnO₄, ZnGa₂O₄ and ZnAl₂O₄, seven separations of O 1s from a metal's line, less the same in that metal's own oxide, were 92% (0.23 eV) off in r²SCAN, which misses that bar, though the sources themselves scatter by 0.1 to 0.3 eV. The shifts of metal–metal bonds in GaSe and InSe had the right sign and were 33% too small, but are too few for a test. No shift at a vacancy or a hydride was checked.", "series": "XPS shifts: added H atoms in amorphous In–Ga–Zn oxide (In:Ga:Zn = 3:1:1)", "cell": {"name": "cell 8, site 110", "atoms_with_no_defect": "In42 Ga14 Zn14 O98", "side_Å": 12.97, "film's_density_g/cm³": 6.27}, "charge": "−1", "hydrogen_is": "a hydroxyl", "atoms_within_4_Å_of_the_defect_or_described_below,_by_their_numbers_in_this_cell,_xyz_in_Å": "H 168: 0.00 0.00 0.00; O 76: 0.21 0.98 -0.15; O 146: -0.29 -1.55 0.17; Ga 47: -1.56 1.76 -0.21; Zn 64: 0.78 1.12 -2.15; O 117: -2.14 0.73 1.21; In 39: 1.34 1.44 1.70; O 82: 0.18 -0.72 -2.61; In 5: -1.25 -1.89 -1.67; O 161: 2.38 -0.43 1.54; In 19: 1.74 -2.26 0.46; Ga 43: -1.13 -2.48 1.55; O 121: -1.98 1.58 -1.98; O 165: 0.10 0.79 3.32; O 112: -3.13 -0.87 -1.24; O 96: 2.69 -1.85 -1.44; Ga 53: -1.66 1.21 2.99; O 142: -0.06 -2.17 3.00; O 110: 2.67 1.32 -2.43; In 15: -3.81 -0.46 0.73; O 167: 0.62 3.30 2.00; O 138: -1.74 3.52 0.07; O 157: 0.38 3.23 -2.23", "about_this_form": ["In r²SCAN this form's highest filled level lies over the conduction edge or within 0.3 eV of it, so in a larger cell the band may take its electrons.", "Its H is bonded as at charge +1, and metals nearby trap the two further electrons. Except in Ga-rich films with no In, such forms nearly always lie over their site's form at +1 in HSE06, even with the Fermi level at the conduction edge.", "The film doesn't go back once this defect is undone, so its changes include a lasting rearrangement."], "atoms": [{"line": "O 1s of atom 76", "is": "a hydroxyl's O", "neighbours_(and_how_many_O_each_metal_has)": "Ga at 1.93 Å (4 O), Zn at 2.08 Å (5 O), In at 2.22 Å (6 O); H at 1.015 Å", "from_the_defect_Å": 1.01, "in_the_perfect_film": "Ga at 1.86 Å (4 O), In at 2.14 Å (6 O), Zn at 2.15 Å (5 O), In at 2.17 Å (6 O)", "moved_from_there_Å": 0.25, "initial-state_shift_in_r²SCAN_eV": 1.31, "of_which_the_change_from_the_perfect_film_eV": 1.21, "shift_with_the_hole_eV": {"r²SCAN": 2.0, "LAK": 2.12, "HSE06": 2.02}}, {"line": "In 3d of atom 19", "is": "a metal with a share of the trapped electrons", "neighbours": "O at 2.16, 2.17 and 2.22 Å; nearest metal In at 3.04 Å", "from_the_defect_Å": 2.89, "in_the_perfect_film": "O at 2.07, 2.09, 2.14, 2.15, 2.31 and 2.40 Å; nearest metal Zn at 2.77 Å", "moved_from_there_Å": 1.83, "s_electrons_gained_in_r²SCAN": 0.28, "initial-state_shift_in_r²SCAN_eV": 0.41, "of_which_the_change_from_the_perfect_film_eV": 0.33, "shift_with_the_hole_eV": {"r²SCAN": -0.39, "LAK": -0.4, "HSE06": -0.49}}], "other_atoms_within_4_Å": {"columns": "the atom (and its neighbours), its distance from the defect in Å, its initial-state shift in r²SCAN, and the change in that from the perfect film, in eV", "rows": ["O 146 (In2Ga) 1.59 0.44 0.36", "Ga 47 (4 O) 2.36 0.36 0.36", "Zn 64 (5 O) 2.54 -0.14 -0.08", "O 117 (InGa2) 2.56 0.49 0.13", "In 39 (6 O) 2.60 -0.10 0.35", "O 82 (InGaZn2, was In2GaZn2) 2.71 -0.41 -0.21", "In 5 (6 O) 2.81 0.04 0.14", "O 161 (In4) 2.86 0.67 0.06", "Ga 43 (4 O) 3.13 -0.08 0.04", "O 121 (InGa2) 3.21 0.23 0.03", "O 165 (In2GaZn, was InGaZn) 3.42 0.01 0.21", "O 112 (In3Ga) 3.48 0.22 0.03", "O 96 (In2Zn2) 3.57 0.26 -0.19", "Ga 53 (4 O) 3.63 0.13 0.11", "O 142 (In2Ga, was In3Ga) 3.71 0.06 -0.10", "O 110 (InZn2, was In2Zn2) 3.85 -0.27 0.01", "In 15 (6 O) 3.90 0.03 -0.04", "O 167 (InGaZn) 3.91 -0.88 0.10", "O 138 (InGaZn) 3.93 -0.11 0.10", "O 157 (In2GaZn) 3.94 0.19 -0.06"]}, "initial-state_shifts_in_r²SCAN_of_the_cell's_97_O_other_than_a_hydroxyl's": {"mean_change_from_the_perfect_film_of_the_13_within_4_Å_eV": 0.04, "greatest_eV": {"here": 1.01, "at_the_same_sites_in_the_perfect_film": 0.95}, "number_over_+0.8_eV": {"here": 2, "at_the_same_sites_in_the_perfect_film": 2}}, "rough_addition_to_the_shifts_beside_the_defect_if_it_were_alone,_with_no_background_or_free_carriers,_as_a_point_charge_in_the_film's_calculated_static_permittivity_eV": -0.19, "mean_seconds_for_one_hole_on_16_vCPUs,_with_the_last_two_starting_from_r²SCAN's_orbitals": {"the start in PBEsol": 196, "r²SCAN": 346, "LAK": 500, "HSE06": 2228}, "run_times": ["r²SCAN ground state, with core levels and field gradients, in VASP, 2 runs (168 to 169 atoms): 690 to 1,444 s each on 16 vCPUs (AMD EPYC, Intel Xeon).", "single points with a core hole in r²SCAN, then LAK, then HSE06, in VASP, 2 runs (169 atoms): 2,764 to 3,783 s each on 16 vCPUs (AMD EPYC).", "LAK ground state, with core levels and field gradients, in VASP (169 atoms): 554 s on 16 vCPUs (AMD EPYC).", "HSE06 ground state, with core levels and field gradients, in VASP (169 atoms): 3,614 s on 16 vCPUs (AMD EPYC)."]}